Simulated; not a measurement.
{"subject": "a clean grain boundary", "material": "Au (fcc)", "boundary": "Σ7 (321)[-111] symmetric tilt boundary", "method": "Plane-wave PAW DFT in our DFT code, at 0 K, without vibrations or spin–orbit coupling. The cell is a periodic bicrystal of 44 atoms, with two equivalent boundaries about 12 Å apart. r²SCAN relaxed its atoms (to 0.01 eV/Å, from a shaken start in place of the program's test for saddles) and its third vector, with the other two held at r²SCAN's bulk lattice. The boundary's energy is the bicrystal's excess over the perfect crystal, on the same k-points in the plane. The work of separation is the energy to part one boundary into two faces in the same repeat, so it has no plastic work and no larger reconstruction. The faces are as the cut leaves them, and may keep part of the boundary. r²SCAN relaxed the faces on a coarser mesh, and their energy is on the bicrystal's. The values in PBEsol and RPBE are single points on r²SCAN's structures, scaled evenly to each method's own bulk volume. The bicrystal's mesh has 104 k-points, a Gaussian smearing of 0.15 eV is extrapolated to none, and the smooth cutoff's middle is 450 eV in r²SCAN, 450 eV in PBEsol and 450 eV in RPBE. The search for lower electronic states was on for these energies.", "search": "Potentials only proposed the structures. 2,826 trials, many with annealing, varied the grains' slide and the boundary's number of atoms, in repeats of up to 3 coincidence cells. Most ran on the learned potential NEP89, and the learned potential PET-MAD ranked the best. The first two searches, which were independent, ended on the same energy. r²SCAN relaxed 7 candidates, and this is the lowest that ended soundly, or the simplest within 0.003 J/m² plus 0.7% of it. The cut is the weakest that the potential found among 31 flat and wavy ones.", "lab_check": "This sort missed its lab check, of clean boundaries in metals. The median of three of our higher-energy boundaries stood for a polycrystal. The energies were measured hot, and ours are at 0 K. Works of separation are unchecked.", "our_tests": "These are of samples from all our crystals. Of 62 boundaries searched again, about three times as long and from other seeds, 4 fell by 3 to 5% in energy and no other by over 1%. In 30, grains 1.7 times as thick changed the energy by 1.3% on average (at most 6.5%), and the excess volume by 0.03 Å (10% of its mean). Relaxing 13 again, with no symmetry and the program's own tolerances and test for saddles, left 12 within 0.5%, while one grain of the other transformed. On six, VASP's r²SCAN was within 3% of our DFT code's in the work of separation, and in the energy within 4%, or 0.003 J/m² for a twin of 0.02.", "geometry": {"relation": "The upper grain is the lower one turned by 180° about the boundary's normal.", "disorientation_deg": 38.2, "lower_grain's_directions": {"x": "[-111]", "y": "[1-45]"}, "r²SCAN_lattice_constants_A": [4.124, 4.124, 4.124], "in_series": ["symmetric tilt about [-111], at 38.2° (the tilt angle, which is 0° on (110))", "symmetric tilt about [11-2], at 135.6° (the tilt angle, which is 0° on (1-10))"]}, "boundary_energy_J_m2": {"r²SCAN": 0.347, "PBEsol": 0.482, "RPBE": 0.289}, "work_of_separation_J_m2": {"r²SCAN": 1.75, "PBEsol": 1.93, "RPBE": 1.01}, "agreement": "The methods agree on the sign of the boundary's energy, and span 56% of r²SCAN's value. The methods agree on the sign of the work of separation, and span 53% of r²SCAN's value.", "r²SCAN_form": {"about": "A bond joins atoms within 3.52 Å. An atom is disturbed if its nearest shells, of twelve or more atoms, lie, as a root mean square, over a tenth of the shortest bond from their places in either grain. A hole's radius is the distance from its middle to the nearest nucleus. Counts are for one boundary.", "excess_volume_A3_per_A2": 0.29, "repeat_in_coincidence_cells": 1, "repeat's_area_A2": 31.8, "the_boundary's_plane_is": "a glide plane", "disturbed_atoms_per_nm2": 31.4, "net_bonds_missing_per_nm2": 25.1, "bonds_cut_in_separation_per_nm2": 25.1, "shortest_distances_A": {"bicrystal": {"Au–Au": 2.72}, "bulk": {"Au–Au": 2.92}}, "roomiest_hole's_radius_A": {"bicrystal": 2.3, "bulk": 2.06}}, "r²SCAN_sites": {"about": "The 6 most disturbed of the boundary's unlike sites, and then the bulk's.", "columns": ["element", "height_over_the_boundary_A", "in_each_repeat", "bonds", "shortest_bond_A", "mean_bond_A", "voronoi_volume_A3", "bader_charge_e"], "rows": [["Au", 0.6, 2, 9, 2.72, 2.81, 18.0, -0.03], ["Au", 1.0, 2, 10, 2.72, 2.9, 18.9, 0.0], ["Au", 1.45, 2, 11, 2.79, 2.93, 18.7, 0.0], ["Au", 2.01, 2, 11, 2.82, 2.92, 18.5, 0.01], ["Au", 2.65, 2, 11, 2.82, 2.89, 18.1, 0.0], ["Au", 3.25, 2, 12, 2.82, 2.91, 17.4, 0.0], ["Au", "bulk", null, 12, 2.92, 2.92, 17.5, 0.0]]}, "r²SCAN_other_forms": [{"repeat_in_coincidence_cells": 3, "boundary_energy_J_m2": 0.386, "excess_volume_A3_per_A2": 0.35}, {"repeat_in_coincidence_cells": 2, "boundary_energy_J_m2": 0.421, "excess_volume_A3_per_A2": 0.38}], "r²SCAN_structure": {"about": "The relaxed bicrystal, in Cartesian Å. One boundary lies at z = 12.42, and the other at about 0.", "cell": [[4.763, 4.455, 0.0], [-2.381, 4.455, 0.0], [0.0, 0.0, 24.838]], "atoms": ["Au 4.02 5.60 0.60", "Au 1.84 7.29 1.00", "Au 1.71 4.18 1.45", "Au -0.60 5.86 2.01", "Au -0.59 3.07 2.65", "Au 4.17 4.63 3.25", "Au 1.79 6.19 3.69", "Au 1.79 3.33 4.26", "Au -0.58 4.95 4.83", "Au -0.60 2.07 5.40", "Au 1.78 8.11 5.95", "Au 1.79 5.26 6.47", "Au 1.79 2.38 7.01", "Au -0.61 3.96 7.59", "Au 4.16 5.58 8.16", "Au 1.79 7.18 8.73", "Au 1.78 4.28 9.17", "Au -0.60 5.84 9.77", "Au -0.59 3.05 10.41", "Au 4.24 4.73 10.97", "Au 1.73 6.07 11.42", "Au 1.94 3.31 11.82", "Au -1.64 3.31 13.02", "Au 0.54 1.61 13.42", "Au 0.67 4.73 13.87", "Au 2.98 3.05 14.43", "Au 2.97 5.84 15.07", "Au -1.79 4.28 15.66", "Au 0.60 2.72 16.10", "Au 0.59 5.58 16.68", "Au 2.96 3.96 17.25", "Au 2.98 6.84 17.82", "Au 0.60 0.80 18.37", "Au 0.59 3.65 18.89", "Au 0.59 6.53 19.43", "Au 2.99 4.95 20.00", "Au -1.78 3.33 20.58", "Au 0.59 1.73 21.15", "Au 0.60 4.63 21.59", "Au 2.98 3.07 22.19", "Au 2.98 5.86 22.83", "Au -1.86 4.18 23.39", "Au 0.65 2.84 23.84", "Au 0.44 5.60 24.23"]}, "run_times": ["search for the boundary's low forms, on the learned potential NEP89 (in LAMMPS) and the learned potential PET-MAD, 2 runs: 436 to 503 s each on 16 vCPUs (AMD EPYC, Intel Xeon).", "r²SCAN relaxation of the bulk, in our DFT code (1 atoms): 11 s on 16 vCPUs (AMD EPYC).", "r²SCAN relaxation of one form of the boundary, with single points of it and of the perfect crystal, in our DFT code, 6 runs (44 to 94 atoms): 90 to 312 s each on 16 vCPUs (AMD EPYC).", "r²SCAN relaxation of one form of the boundary, with single points of it and of the perfect crystal, in our DFT code (148 atoms): 300 s on 32 vCPUs (AMD EPYC).", "search for the boundary's lowest vacancy and self-interstitial, on the search's potentials (132 atoms): 70 s on 16 vCPUs (AMD EPYC).", "r²SCAN relaxation of the boundary's supercell, in our DFT code, 3 runs (130 to 132 atoms): 45 to 77 s each on 16 vCPUs (AMD EPYC).", "search for the weakest cut, on the learned potential PET-MAD (44 atoms): 37 s on 16 vCPUs (AMD EPYC).", "r²SCAN relaxation and single point of the cleaved cell, in our DFT code (44 atoms): 272 s on 16 vCPUs (AMD EPYC).", "r²SCAN single points of the bicrystal and the perfect crystal, in our DFT code, 2 runs (44 to 94 atoms): 468 to 1,110 s each on 16 vCPUs (AMD EPYC).", "PBEsol relaxation of the bulk, in our DFT code (1 atoms): 11 s on 16 vCPUs (AMD EPYC).", "PBEsol single points of the bicrystal and the perfect crystal, in our DFT code (44 atoms): 291 s on 16 vCPUs (AMD EPYC).", "PBEsol single point of the cleaved cell, in our DFT code (44 atoms): 499 s on 16 vCPUs (Intel Xeon).", "RPBE relaxation of the bulk, in our DFT code (1 atoms): 11 s on 16 vCPUs (AMD EPYC).", "RPBE single points of the bicrystal and the perfect crystal, in our DFT code (44 atoms): 234 s on 16 vCPUs (AMD EPYC).", "RPBE single point of the cleaved cell, in our DFT code (44 atoms): 183 s on 16 vCPUs (AMD EPYC).", "r²SCAN single points of the bicrystal and the perfect crystal, in our DFT code (148 atoms): 1,788 s on 32 vCPUs (Intel Xeon)."]}